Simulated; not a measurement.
{"formula": "SrIr2", "space_group": "Fd-3m", "property": "plasma frequency and Fermi velocity", "method": {"name": "r²SCAN", "program": "The DFT code and BoltzTraP2 26.3.1", "known_error": "In our tests on 28 metals, its plasma frequencies missed the measured ones by 13% in the median and were mostly too high, most of all in the magnets Fe and FeSn, at 1.7 and 2.6 times the measured."}, "notes": ["BoltzTraP2 interpolated the bands from 413 irreducible k-points. The sums over the Fermi surface are at 300 K, without spin–orbit coupling. The plasma frequency is Drude's, unscreened. All electrons are taken to have one mean free path λ, which isn't calculated. Correlations that make electrons heavier are left out.", "These are the figures of the magnetic order that is given, and can change much with that order."], "caution": "The crystal's structure or ground state is in some doubt; see the notes after the results.", "structure": {"origin_choice": 2, "cell": {"a": 7.7}, "sites": [["Sr", "8a", 0.125, 0.125, 0.125], ["Ir", "16d", 0.5, 0.5, 0.5]], "relaxed_in": "r²SCAN", "starting_structure": "a calculated one from the Materials Project"}, "values": {"plasma_frequency_eV": 3.62, "rms_fermi_velocity_1e5_m_per_s": 3.92, "resistivity_times_mean_free_path_1e-16_ohm_m2": 17.0, "spin_polarisation_of_current_percent": 27}, "ground_state": {"method": "r²SCAN", "program": "dft", "energy_above_hull_meV_per_atom": 0, "magnetic_order": "ferromagnetic"}, "notes_on_the_results": {"notes": ["The mean plasma frequency is 2.88 eV for the majority spin and 2.19 eV for the minority spin, which add in squares. In these sums the two spins have 0.31 and 0.31 states per eV and atom, with root-mean-square velocities of 4.40 and 3.35 × 10⁵ m/s. With one relaxation time, the current's spin polarisation is 27%, in favour of the majority spin.", "The remaining notes are on the crystal's structure and ground state.", "Learned potentials relaxed some other structures of this formula and put them higher, and DFT didn't calculate them, so one may still be lower.", "DFT often gives a metal weak moments that the real one lacks, so this one's may not be real.", "Spin–orbit coupling takes the ground state's density of states at the Fermi level from 0.63 to 0.91 per eV per atom. So large a change may come from a sharp peak, and is then unreliable.", "Spin–orbit coupling takes the ground state's largest spin moment from 0.26 to 0.15 μB."]}, "run_times": {"this_property": ["r²SCAN single point with band energies, 2 runs (6 atoms, 9×9×9 k-mesh, spin-polarised): 11 s (bands at 35 k-points) and 13 s (bands at 72 k-points) on 4 vCPUs (AMD EPYC).", "r²SCAN single point with band energies, 5 runs (6 atoms, 9×9×9 k-mesh, spin-polarised): from 13 s to 29 s (both of those: bands at 320 k-points) on 16 vCPUs, summing to 1.7 min.", "BoltzTraP2, band interpolation and Boltzmann transport, 4 runs (6 atoms, 15 bands): from 16 s (35 irreducible k-points) to 24 s (413 irreducible k-points) on 4 vCPUs (AMD EPYC), summing to 80 s.", "Together these used 34 vCPU-minutes."]}}